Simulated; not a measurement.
{"formula": "K2EuP4O12", "space_group": "I-4", "property": "band gap", "method": {"name": "HSE06, without phonons or spin–orbit coupling", "program": "our DFT code", "known_error": "In our tests on three rock-salt chalcogenides of divalent europium, HSE06's gap was 1 to 1.5 eV narrower than the measured one, and we have no test on its other compounds."}, "notes": ["With divalent europium this gap depends on the code: VASP's is usually about 0.3 eV narrower than our DFT code's.", "HSE06 with spin–orbit coupling isn't set up here for magnets.", "The remaining notes are on the crystal's structure and ground state.", "r²SCAN can make the volume of a compound of divalent Eu 5% too small.", "r²SCAN puts europium's filled 4f states too high, so the real gap may be much wider than r²SCAN's.", "r²SCAN can choose the wrong magnetic order, or give one to a crystal that really has none."], "caution": "The crystal's structure or ground state is in some doubt; see the notes after the results.", "structure": {"cell": {"a": 7.426, "c": 10.162}, "sites": [["K", "4e", 0, 0, 0.1735], ["Eu", "2c", 0, 0.5, 0.25], ["P", "8g", 0.1583, 0.22, 0.5341], ["O", "8g", 0.0542, 0.8043, 0.565], ["O", "8g", 0.1121, 0.6923, 0.0408], ["O", "8g", 0.189, 0.7523, 0.3365]], "relaxed_in": "r²SCAN", "starting_structure": "a guess, made by putting other elements into another crystal's structure, and relaxing or resizing it with learned potentials"}, "values": {"band_gap_eV": 2.83, "gap_type": "direct", "valence_top_at": "Γ", "conduction_bottom_at": "Γ", "least_direct_gap_eV": 2.83, "band_gap_with_spin_orbit_eV": null}, "ground_state": {"method": "r²SCAN", "program": "our DFT code", "energy_above_hull_meV_per_atom": 3, "band_gap_eV": 0.7, "magnetic_order": "ferromagnetic", "kind_of_order_is_decided_in_this_method": false}, "notes_on_the_results": {"notes": ["Both edges belong to the majority spin.", "The remaining notes are on the crystal's structure and ground state.", "The magnetic order is undecided, since the lowest states are too close to rank with confidence. The spins lie 7.3 Å or more apart and hardly couple, so they would be paramagnetic at all but the lowest temperatures."]}, "run_times": {"this_property": ["Our DFT code, HSE06 single point with band energies (19 atoms, 3×3×3 k-mesh, bands at 4 k-points, spin-polarised): 47 s on 16 vCPUs (Intel Xeon)."]}}